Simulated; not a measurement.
{"fragment": "CH2OH", "formula": "CH3O", "face": "tetragonal MoSi₂(112)", "about": "Part of a network of reactions for the thermal atomic layer deposition of MoSi2 on itself. The slab was cut from the crystal at rev-vdW-DF2's lattice (a = 3.215, c = 7.867 Å), and is 8.3 Å thick, with its lowest 57% of atoms held and Si outermost. In rev-vdW-DF2 it had the lowest surface energy of 19 endings of 9 low-index faces that aren't polar, each in its smallest cell, at chemical potentials midway between those of the film's equilibria with its two neighbouring solids. In rev-vdW-DF2's tests of this slab with Cl, CO and an adatom, a finer k-mesh than the energies' moved an energy of adsorption by up to 0.02 eV (1.8%), a wider cell (where the site was the same) by 0.03 eV (2.3%), and more held layers by 0.09 eV (7.4%), where the percentages are of those energies' mean size. Its outer atoms shift off their symmetric places, in patterns that lie within 0.02 eV a cell of one another. The film is taken to be this form of the crystal, though it may grow in another, or be amorphous.", "method": "Plane-wave PAW DFT. rev-vdW-DF2 made the structures and vibrations, from starts that learned potentials proposed, and r²SCAN+rVV10, optB88-vdW and RPBE are single points on those structures. optB88-vdW is close kin to rev-vdW-DF2, so their agreement shows little, and RPBE has no dispersion, so it binds large fragments too weakly. A star marks what is adsorbed. Each fragment is alone in its cell on a clean face, where a film that grows is crowded and rough. Energies are electronic, with no zero-point energy unless they say so. The slab is Mo24Si60, with its lowest 48 atoms held, in a cell of 1.24 nm² by 25 Å, with a dipole correction. Its k-mesh is 2×2 shifted for structures and 3×3 for energies, which are extrapolated from a Gaussian smearing of 0.2 eV. Each energy had a search for lower electronic states. rev-vdW-DF2's also tested for a magnet, and the other methods have spin only where it found one. Free molecules and solids were relaxed in rev-vdW-DF2 too, in cells and meshes of their own, and each method has one cutoff for them and the slab. Atoms count as bonded within 1.22 times the sum of their covalent radii plus 0.1 Å, and hollows of different stacking aren't told apart. Wavenumbers are with the slab held still, so by the reduced mass the stretch of a bond to one of its atoms is too low, by up to about half where that atom is much the lighter.", "search": "The learned potential PET-MAD relaxed 40 starts, which were made by docking it at random sites. It then tried 16 changes to the lowest. Another learned potential relaxed 96 more starts. DFT relaxed 4 of the proposed structures.", "known_errors": ["Against 9 binding energies of H, O and small molecules on Ru, Rh and Ir, derived from measurements, the mean absolute error was 0.33 eV (29% of the mean size) in rev-vdW-DF2, 0.49 (43%) in r²SCAN+rVV10, 0.33 (29%) in optB88-vdW and 0.29 (25%) in RPBE. In rev-vdW-DF2, all of them were too strong. RPBE's error is mostly that of NH₃ and two alkanes, which it binds too weakly or not at all. In rev-vdW-DF2, 7 differences between them of over 0.2 eV (0.61 on average) were 25% off, and 100% had the right sign. So rev-vdW-DF2 missed our pass mark (0.2 eV and 25%, with differences under 50% off and 85% right in sign). Trends between faces are barely tested. No measured case had a halogen, a precursor or a large ligand, or was on Mo or a compound.", "A random 75 early fragments were searched again, about three times as hard and from another seed. In rev-vdW-DF2 that found a state over 0.1 eV lower (3% of a mean formation energy) in 6 of them, by at most 0.8 eV. The larger ones among them had had about 50 to 65 starts on PET-MAD, where later ones have 112."], "formation_energy_eV": {"reaction": "CH4(g) + H2O(g) → CH2OH* + 1.5 H2(g)", "rev-vdW-DF2": 0.64, "r²SCAN+rVV10": 0.68, "optB88-vdW": 0.59, "RPBE": 1.14, "range": "0.55 eV, 72% of their mean size (0.09 eV without RPBE)", "signs": "agree"}, "in_rev-vdW-DF2": {"bonded": "C to 1 Si", "bonds_to_the_slab_Å": {"C1–Si(s)": [1.93]}, "own_bonds_Å": {"C1–H2": 1.1, "C1–H3": 1.11, "C1–O4": 1.42, "O4–H5": 0.98}, "bader_charge_e": -0.61, "bader_charges_e": {"C1": -0.13, "H2": 0.03, "H3": 0.01, "O4": -1.05, "H5": 0.52}, "work_function_eV": {"clean": 4.58, "with_it": 4.75}, "largest_move_of_a_slab_atom_Å": 0.15, "poses_and_their_eV_above_it_on_the_structures_mesh": [["C to 1 Si", 0.0], ["C to 1 Si", 0.03], ["C to 1 Si", 0.05]], "structure_Å": "C1 0.00 0.00 2.06; H2 1.01 0.09 2.48; H3 -0.59 0.87 2.41; O4 -0.53 -1.24 2.52; H5 -1.33 -1.44 2.00; Si(s) 0.14 0.11 0.14"}, "run_times": ["a search for a fragment's poses with the learned potential PET-MAD (89 atoms): 220 s on 16 vCPUs (AMD EPYC).", "relaxations with a learned potential, and not DFT (89 atoms): 15 s on one shared H100.", "rev-vdW-DF2 relaxation of a slab, 5 runs (84 to 89 atoms): 23 to 220 s each on 16 vCPUs (AMD EPYC).", "rev-vdW-DF2 single point on a slab, with a search for lower electronic states, 3 runs (84 to 89 atoms): 16 to 304 s each on 16 vCPUs (AMD EPYC).", "r²SCAN+rVV10 single point on a slab, with a search for lower electronic states, 2 runs (84 to 89 atoms): 92 to 169 s each on 16 vCPUs (AMD EPYC).", "optB88-vdW single point on a slab, with a search for lower electronic states, 2 runs (84 to 89 atoms): 29 to 58 s each on 16 vCPUs (AMD EPYC).", "RPBE single point on a slab, with a search for lower electronic states, 2 runs (84 to 89 atoms): 41 to 67 s each on 16 vCPUs (AMD EPYC).", "rev-vdW-DF2 force constants of an adsorbate by finite differences in the DFT code (89 atoms): 466 s on 16 vCPUs (AMD EPYC)."]}